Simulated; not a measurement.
{"formula": "Pd2AgAu3In3", "space_group": "P-62m", "property": "optical response and colour of a metal", "method": {"name": "r²SCAN", "program": "dft", "known_error": "In our tests on 21 metals, its reflectance near 633 nm missed the measured one by 4 percentage points in the median, but by 19 to 28 in copper, TiN and AuAl₂, and in an earlier test by 38 in VN."}, "notes": ["The spectrum is that of independent particles, without local fields or spin–orbit coupling. The free electrons' damping isn't calculated, but taken as 0.1 eV. The transitions between bands are smeared by 0.1 eV, and their lifetimes, which would smooth peaks and dips, are left out.", "A reflectance is a flat surface's at normal incidence, and the colour is that of its mirror reflection in daylight. They and ε are means over polarisations. The film is free-standing and has that mean ε, and the sunlight is AM1.5G. The sphere is far smaller than the wavelength, and a value for a range is a mean over photon energy.", "r²SCAN puts the filled d bands of Au too high, so any transitions from them begin too low, in a true metal by some tenths of an eV.", "The lowest plasmon is taken as the first energy at which ε₁ rises through zero with an ε₂ under 2, or under 5 if that zero is sharp."], "values": {"unscreened_plasma_energy_of_free_electrons_eV": 6.51, "least_unscreened_plasma_energy_over_polarisations_eV": 6.12, "polarisation_of_plasmon_and_onset": "none, as they are those of the mean ε", "lowest_plasmon_eV": null, "interband_onset_eV": null, "reflectance_percent": {"450 nm": 53, "550 nm": 56, "633 nm": 74, "650 nm": 76}, "permittivity_at_633_nm": {"ε1": -12, "ε2": 8.6}, "interband_ε2": {"0.5 eV": 97, "0.75 eV": 77, "1 eV": 44, "1.25 eV": 20, "1.5 eV": 13, "2 eV": 7.8, "3 eV": 9.9, "5 eV": 5.6}, "plasmonic_quality_−ε1/ε2_at_633_nm": 1.4, "colour_CIELAB": {"L*": 82, "a*": 9, "b*": 7, "C*": 12}, "sunlight_absorbed_by_an_opaque_piece_percent": 26, "daylight_through_a_10_nm_film_percent": 40, "width_of_hyperbolic_range_eV": 0.0, "absorption_of_a_small_sphere_in_water_um2_per_um3": {"400 to 700 nm": 24, "700 to 1350 nm": 2.4}, "mean_interband_ε2_from_800_to_2500_nm": 50}, "structure": {"cell": {"a": 7.9, "c": 3.021}, "sites": [["Pd", "2c", "1/3", "2/3", 0], ["Ag", "1b", 0, 0, 0.5], ["Au", "3f", 0.2974, 0, 0], ["In", "3g", 0.6234, 0, 0.5]], "relaxed_in": "r²SCAN", "starting_structure": "a calculated one from the Alexandria database"}, "ground_state": {"method": "r²SCAN", "program": "dft", "energy_above_hull_meV_per_atom": 102, "magnetic_order": "none"}, "notes_on_the_results": {"notes": ["The free electrons' plasma energy is 6.51 eV (6.7 across c and 6.1 along c). The mean ε₁ first rises through zero at 9.95 eV, but with an ε₂ of 2.0 that is too damped to count as a plasmon. With such a loss a zero counts only if its width is under a fifth of its energy, and this one's width is 6.66 eV. The mean ε has no plasmon up to 24 eV.", "Up to 8 eV, the mean ε₂ of the transitions between bands has local peaks of 117 at 0.6 eV and 10 at 2.6 eV. It is already over 1 at 0.3 eV, the lowest energy that is looked at, so no onset is given.", "At 633 nm, depending on the polarisation, it reflects 73% across c and 76% along c, a contrast of 3 points.", "The absorption of a small sphere of it in water has no strong, clear peak between 0.5 and 5 eV, but rises to 82 μm² per μm³ by 5 eV. The sphere's plasmon needs ε₁ near −3.5 and a small ε₂."]}, "run_times": {"this_property": ["r²SCAN single point with independent-particle optics (9 atoms, 504 k-points, 137 bands, k·p interpolation between the k-points): 3.7 min on 4 vCPUs (Intel Xeon)."]}}